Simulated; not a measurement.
{"formula": "C15H24Cl2FeN24O8", "space_group": "R3", "property": "orbital make-up of the electronic states", "method": {"name": "r²SCAN+rVV10, with Löwdin's projections of the states", "program": "our DFT code", "known_error": "In our tests on 61 crystals, our DFT code and VASP agreed within 0.05 eV on a centre and 1 point on a share nine times in ten, but another choice of orbitals often changes a share by 10 to 60% of itself, and typically moves a centre by 0.1 eV, or by 0.3 for an early metal's d and 0.7 for a metal's p."}, "notes": ["Our DFT code projects the states on free atoms' orbitals, made orthogonal by Löwdin's method, and our own script averages over energy, so counts and shares are approximate.", "A shell's centre is the mean energy of the middle 80% of its filled states, over all its element's atoms, and its marks are the means around their 10% and 90% points. Its count includes its share of the bonds, so a formally empty shell has one too.", "What a shell has below the lowest energy that is counted, as in the 2s bands of N, O and F, is left out, so its count can be short.", "Energies are from the valence-band top, and states are counted down to −12 eV. A shell may have gaps between its marks, so its centre is a mean and needn't be a level. Weight in a distant band can pull a mark far out, and the centre too.", "The shares of the highest filled and the lowest empty state are means over any states that are degenerate with them. Those within 0.3 eV can differ, since a flatter band nearby can outweigh that state.", "The rest of the states lies in shells that aren't named, such as most elements' outer s, or in no orbital, as between the atoms. Most metals' empty p shells aren't projected on, so their neighbours' counts and shares take in part of that weight.", "The remaining notes are on the crystal's structure and ground state.", "The gap in r²SCAN+rVV10 is typically 20 to 30% too narrow, by our tests."], "caution": "The crystal's structure or ground state is in some doubt; see the notes after the results.", "values": {"filled_shells": {"Fe 3d": {"electrons_per_atom": 6.6, "centre_eV": -0.64, "lower_mark_eV": -5.1, "upper_mark_eV": 0.0}, "C 2p": {"electrons_per_atom": 2.7, "centre_eV": -6.2, "lower_mark_eV": -9.9, "upper_mark_eV": -3.0}, "O 2p": {"electrons_per_atom": 4.7, "centre_eV": -3.74, "lower_mark_eV": -8.4, "upper_mark_eV": -1.4}, "N 2p": {"electrons_per_atom": 2.8, "centre_eV": -5.26, "lower_mark_eV": -9.7, "upper_mark_eV": -2.8}, "H 1s": {"electrons_per_atom": 0.6, "centre_eV": -6.48, "lower_mark_eV": -9.9, "upper_mark_eV": -4.0}, "Cl 3p": {"electrons_per_atom": 1.4, "centre_eV": -8.27, "lower_mark_eV": -8.5, "upper_mark_eV": -6.8}}, "shares_within_0.3_eV_of_the_valence_band_top_percent": {"Fe 3d": 86, "N 2p": 8, "C 2p": 5, "the rest": 1}, "shares_within_0.3_eV_of_the_conduction_band_bottom_percent": {"N 2p": 89, "C 2p": 3, "H 1s": 2, "Fe 3d": 1, "the rest": 4}, "shares_of_the_highest_filled_state_percent": {"Fe 3d": 85, "N 2p": 9, "C 2p": 5, "the rest": 1}, "shares_of_the_lowest_empty_state_percent": {"N 2p": 89, "H 1s": 3, "C 2p": 3, "the rest": 5}}, "structure": {"cell": {"a": 11.263, "c": 19.298}, "sites": [["Fe", "3a", 0, 0, 0.0047], ["C", "9b", 0.0405, 0.7534, 0.4824], ["C", "9b", 0.0531, 0.5412, 0.6085], ["C", "9b", 0.1395, 0.3631, 0.2019], ["C", "9b", 0.1336, 0.3836, 0.731], ["C", "9b", 0.1946, 0.1426, 0.51], ["O", "3a", 0, 0, 0.2542], ["O", "3a", 0, 0, 0.7781], ["O", "9b", 0.0307, 0.1341, 0.3547], ["O", "9b", 0.1312, 0.1089, 0.6776], ["N", "9b", 0.0014, 0.3775, 0.4484], ["N", "9b", 0.0172, 0.8658, 0.9474], ["N", "9b", 0.0559, 0.2791, 0.1444], ["N", "9b", 0.0742, 0.6845, 0.5362], ["N", "9b", 0.0812, 0.1898, 0.1148], ["N", "9b", 0.1053, 0.7557, 0.8929], ["N", "9b", 0.1446, 0.0068, 0.0634], ["N", "9b", 0.1932, 0.7411, 0.5678], ["H", "9b", 0.0122, 0.4992, 0.3626], ["H", "9b", 0.01, 0.4495, 0.6394], ["H", "9b", 0.0395, 0.5161, 0.9068], ["H", "9b", 0.0209, 0.6744, 0.1072], ["H", "9b", 0.0326, 0.5292, 0.13], ["H", "9b", 0.0845, 0.4109, 0.2238], ["H", "9b", 0.1364, 0.0725, 0.4681], ["H", "9b", 0.1261, 0.1239, 0.5538], ["Cl", "3a", 0, 0, 0.3286], ["Cl", "3a", 0, 0, 0.7036]], "relaxed_in": "r²SCAN+rVV10", "starting_structure": "a measured one from the Crystallography Open Database"}, "ground_state": {"method": "r²SCAN+rVV10", "program": "our DFT code", "energy_above_hull_meV_per_atom": 527, "magnetic_order": "none"}, "notes_on_the_results": {"notes": ["The remaining notes are on the crystal's structure and ground state.", "Its volume ends 8% smaller than in the measured structure from which it began.", "An atom of Fe has a shortest bond of 1.95 Å, against 2.20 in the starting structure. So it may have ended in a lower spin state than the real crystal's, and then the structure, moments and gap aren't the real one's."]}, "run_times": {"this_property": ["Our DFT code, r²SCAN+rVV10 single point with density of states (74 atoms, 3×3×3 k-mesh, 7×7×7 k-mesh for the density of states): 5.8 min on 16 vCPUs (AMD EPYC)."]}}